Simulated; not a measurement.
{"formula": "Fe2MnGa", "space_group": "P4/mmm", "property": "phonon-limited electrical resistivity", "method": {"name": "Harmonic phonons and their coupling to each spin's electrons by linear response in PBEsol, without spin–orbit coupling, and then the Boltzmann equation with the spins held in the ground state's order, whose result our own script scales to the converged plasma energies", "program": "dft", "known_error": "It leaves out magnons and disorder of the spins, and in our tests it gave 0.24 to 0.79 times the measured resistivities of seven magnets that are ordered at 300 K, and Fe's current a polarisation of 21%, against 77% measured in a film (arXiv:2412.20531)."}, "notes": ["The mesh of phonons stands for a supercell 15 Å wide.", "The resistivity that is given without an axis is the inverse of the conductivity's mean over directions, any mean free path is a mean too, and each plasma energy a root mean square.", "Magnons and disorder of the spins are left out. They add to the resistivity and mix the two spins' currents, the more so the nearer the ordering temperature is, which isn't calculated here.", "A magnet's phonons are interpolated plainly, with no correction from the mesh for the Fermi surface, which can put λ a fifth or more off.", "These numbers are for spins that are held in order, which can itself make directions differ. If the real crystal orders only below 300 K, or not at all, then at 300 K its current isn't polarised, and any disordered moments may scatter more than the phonons do.", "It's in PBEsol since we don't run r²SCAN's linear response on magnets.", "The remaining notes are on the crystal's structure and ground state.", "r²SCAN puts the magnetic metals Cr, Fe and Co too low in energy beside many of their compounds, so one that has been made can seem unstable, most of all where that element is among its competing phases.", "r²SCAN can give a metal moments that are too large, or that the real one lacks, and can choose the wrong order."], "caution": "Some of these results are doubtful; see the notes after them.", "structure": {"cell": {"a": 3.588, "c": 3.919}, "sites": [["Fe", "2e", 0, 0.5, 0.5], ["Mn", "1a", 0, 0, 0], ["Ga", "1c", 0.5, 0.5, 0]], "relaxed_in": "r²SCAN", "starting_structure": "a calculated one from the Open Quantum Materials Database"}, "values": {"resistivity_300K_microohm_cm": 21, "resistivity_by_axis_300K_microohm_cm": {"a": 20, "c": 23}, "current_weighted_mean_free_path_300K_nm": 6.1, "currents_spin_polarisation_towards_the_majority_percent": 54, "largest_size_of_that_polarisation_along_any_direction_percent": 65, "carriers_by_spin": {"majority": {"plasma_energy_eV": 3.5, "states_at_fermi_level_per_eV_per_atom": 0.44, "electron_phonon_coupling_lambda": 0.31, "transport_electron_phonon_coupling": 0.31}, "minority": {"plasma_energy_eV": 2.3, "states_at_fermi_level_per_eV_per_atom": 0.3, "electron_phonon_coupling_lambda": 0.43, "transport_electron_phonon_coupling": 0.45}}}, "ground_state": {"method": "r²SCAN", "program": "dft", "energy_above_hull_meV_per_atom": 30, "magnetic_order": "ferromagnetic"}, "notes_on_the_results": {"notes": ["The values aren't for the structure given, but for the one to which it relaxes again in PBEsol, where its volume is 8.5% smaller and its cell's proportions change by 5%. The moments within its atoms' spheres are 31% below the ground state's, and its net moment is 5.88 μB per formula unit, against the ground state's 8.15.", "The current is shared between the spins by Ziman's formula, as if only phonons scattered, and no collision flipped a spin. Its polarisation is then +54% in the mean over directions, and runs from +30% to +65% with the direction.", "Any mean free path isn't scaled to the converged plasma energies, and its convergence wasn't checked. With an eighth of the points on the mesh for the Fermi surface, the resistivity differs by up to 1%. For a spin that carries much of the current, the density of states on the mesh for the Fermi surface is 6% below the converged one, so λ is probably about as much too low. There were 2 runs, in which the phonons' mesh, the k-points and the Fermi surface's mesh stood for supercells of the following widths. At 12, 37 and 87 Å, some phonons came out imaginary between the calculated wavevectors. The run at 15, 30 and 100 Å gave this result. Since another run had very soft or imaginary phonons, the crystal may be nearly unstable, and the result is rougher than usual.", "In PBEsol the crystal relaxed again to a c axis 6% shorter than the ground state's. So a difference from a value for the structure given may be partly the structure's."]}, "run_times": {"this_property": ["PBEsol single point (4 atoms, 192 k-points, spin-polarised): 3 s on 4 vCPUs (Intel Xeon).", "PBEsol relaxation, 2 runs (4 atoms, spin-polarised): 9 s (720 k-points, 7 steps) and 9 s (810 k-points, 4 steps) on 4 vCPUs (Intel Xeon).", "PBEsol relaxation (4 atoms, 4,394 k-points, spin-polarised, 6 steps): 60 s on 16 vCPUs (Intel Xeon).", "PBEsol DFPT electron–phonon coupling with its ground state and Boltzmann resistivity, stopped early after an imaginary phonon (4 atoms, 864 k-points, 32-point q-mesh, spin-polarised): 22 min on 60 vCPUs (Intel Xeon).", "PBEsol DFPT electron–phonon coupling with its ground state and Boltzmann resistivity (4 atoms, 432 k-points, 54-point q-mesh, 16,000-point fine k- and q-mesh, spin-polarised): 17 min on 60 vCPUs (Intel Xeon).", "Together these used 40 vCPU-hours."]}}